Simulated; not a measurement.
{"formula": "TiCoGe", "space_group": "P-62m", "property": "orbital make-up of the electronic states", "method": {"name": "r²SCAN, with Löwdin's projections of the states", "program": "our DFT code", "known_error": "In our tests on 61 crystals, our DFT code and VASP agreed within 0.05 eV on a centre and 1 point on a share nine times in ten, but another choice of orbitals often changes a share by 10 to 60% of itself, and typically moves a centre by 0.1 eV, or by 0.3 for an early metal's d and 0.7 for a metal's p."}, "notes": ["Our DFT code projects the states on free atoms' orbitals, made orthogonal by Löwdin's method, and our own script averages over energy, so counts and shares are approximate.", "A shell's centre is the mean energy of the middle 80% of its filled states, over all its element's atoms, and its marks are the means around their 10% and 90% points. Its count includes its share of the bonds, so a formally empty shell has one too.", "Energies are from the Fermi level, and states are counted down to −12 eV, or −17 for Ti 3d, Ge 4s and Ge 4p. A shell may have gaps between its marks, so its centre is a mean and needn't be a level. Weight in a distant band can pull a mark far out, and the centre too.", "Densities of states are of both spins, and are converged to about 5%, except beside narrow peaks and in dips. Those at the Fermi level are averaged over about 0.1 eV, so beside a steep edge they take in its tail.", "The rest of the states lies in shells that aren't named, such as most elements' outer s, or in no orbital, as between the atoms. Most metals' empty p shells aren't projected on, so their neighbours' counts and shares take in part of that weight.", "The remaining notes are on the crystal's structure and ground state.", "A crystal with this formula and space group has been made, but this one began from another, predicted structure, and needn't have the same arrangement of atoms.", "r²SCAN puts the magnetic metals Cr, Fe and Co too low in energy beside many of their compounds, so one that has been made can seem unstable, most of all where that element is among its competing phases.", "r²SCAN can give a metal moments that are too large, or that the real one lacks, and can choose the wrong order."], "structure": {"cell": {"a": 6.656, "c": 3.164}, "sites": [["Ti", "3f", 0.3844, 0, 0], ["Co", "1a", 0, 0, 0], ["Co", "2d", "1/3", "2/3", 0.5], ["Ge", "3g", 0.7252, 0, 0.5]], "relaxed_in": "r²SCAN", "starting_structure": "a calculated one from the Open Quantum Materials Database"}, "values": {"filled_shells": {"Ti 3d": {"electrons_per_atom": 3.0, "centre_eV": -2.49, "lower_mark_eV": -5.7, "upper_mark_eV": -0.7}, "Co 3d": {"electrons_per_atom": 7.9, "centre_eV": -2.46, "lower_mark_eV": -4.1, "upper_mark_eV": -1.2}, "Ge 4s": {"electrons_per_atom": 1.4, "centre_eV": -9.84, "lower_mark_eV": -11.6, "upper_mark_eV": -5.7}, "Ge 4p": {"electrons_per_atom": 3.1, "centre_eV": -4.15, "lower_mark_eV": -7.0, "upper_mark_eV": -1.4}}, "states_at_the_fermi_level_per_eV_per_atom": 0.33, "mean_states_per_eV_per_atom_in_ranges_from_the_fermi_level": {"−1.5 to 0 eV": 0.55, "−0.3 to 0 eV": 0.27, "0 to 0.3 eV": 0.35, "0 to 1.5 eV": 1.03}, "shares_at_the_fermi_level_percent": {"Ti 3d": 57, "Co 3d": 29, "Ge 4p": 9, "Ge 4s": 1, "the rest": 5}, "states_at_the_fermi_level_per_eV_per_atom_of_its_element": {"Ti 3d": 0.55, "Co 3d": 0.28, "Ge 4s": 0.008, "Ge 4p": 0.086}}, "ground_state": {"method": "r²SCAN", "program": "our DFT code", "energy_above_hull_meV_per_atom": 61, "magnetic_order": "antiferromagnetic"}, "notes_on_the_results": {"notes": ["Within 1.5 eV of the Fermi level the density of states, per eV and atom and averaged over about 0.1 eV, is highest (1.51) at +0.80 eV. Within 1.5 eV of the Fermi level it is lowest (0.20) at −0.45 eV.", "The remaining notes are on the crystal's structure and ground state.", "The crystal lies 61 meV per atom above another structure of this formula, one built by analogy with a form of TiMnGe, in space group Ima2."]}, "run_times": {"this_property": ["Our DFT code, r²SCAN single point with density of states (9 atoms, 396 k-points, 3,024-point k-mesh for the density of states, spin-polarised): 72 s on 16 vCPUs (AMD EPYC)."]}}